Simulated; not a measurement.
{"film": "amorphous In–Ga–Zn oxide (In:Ga:Zn = 2:3:1)", "defect": "one added H", "method": "Plane-wave PAW DFT in VASP 6.6.1, with the potentials In_d, Ga_d_GW, Zn, O and H, at 450 eV, in a periodic amorphous cell of about 72 metal atoms, made self-consistent at the one k-point (¼, ¼, ¼). Each run begins with a rough one in PBEsol, which in a charged cell gives a BRMIX warning, as it starts from neutral atoms. Every run is a single point at a structure that r²SCAN relaxed in our DFT code, in a cell that a learned potential had quenched. A defect's structure is a minimum from a search about one site. It needn't be the lowest there, nor its charge the stable one. The cell has one defect for about 100 O, and a uniform background cancels any charge. Its O are matched to the perfect film's by the least movement, which also names any vacant site, and a distance from the defect is from the nearest of that site and its H. r²SCAN and LAK are meta-GGAs, and HSE06 is a screened hybrid. A shift is a core electron's binding energy, as XPS sees it, less its element's mean in the perfect cell. An initial-state shift has no hole, and is that of the depth of r²SCAN's 1s level, for the metals too. A shift with the hole comes from the cost in total energy of taking an electron from one atom's O 1s, In 3d, Ga 2p or Zn 2p shell and out of the cell, while the valence electrons relax, without spin, and the atoms and the other core electrons are held. That cost less the 1s level's depth is set against its mean over eight O, or two atoms of that metal, drawn at random from the perfect cell, and the difference is added to the initial-state shift. A defect's cell is aligned with the perfect one on the levels of the half of the atoms that lie furthest from the defect. The atoms described are any hydroxyl's O, the nearest metal to any H on metal and, where electrons are trapped, the nearby metal or pair of metals whose spheres gain most s electrons in r²SCAN. Beside an H, those must also match the metals that hold the electrons in our DFT code. If that leaves no O or no metal, the most changed one is added, which is that within 4 Å whose 1s level the defect moves most, up or down. In, Ga and Zn count as bonded to O within 2.65, 2.35 and 2.5 Å, and to H within 2.45, 2.2 and 2.25, and H to O within 1.3.", "film's_making": "The film is modelled by 8 cubic, periodic and stoichiometric cells of 174 atoms, with no surface and no hydrogen of their own. A learned potential cooled each from a melt, at 10 K/ps from 1,900 to 700 K, at no pressure. r²SCAN relaxed the cells to zero pressure, though a cube keeps a shear stress of about 1 GPa, and aged them: it put a vacancy (neutral, and +2) or a proton at each O, or a hydride beside each metal atom, relaxed, undid that and relaxed again, and kept any form that was over 0.04 eV lower with no O–O or metal–metal bond. A wider search can still find lower ones. A sputtered or ALD film isn't made so, and its structure may differ.", "known_errors": "An initial-state shift can have the wrong sign beside a defect: in our first 450 or so defects, r²SCAN's hole added 0.4 to 1.0 eV at a hydroxyl, and took 0.3 to 1.0 eV from a metal with trapped electrons, 0.2 ± 0.1 from a hydride's metal and 0.1 ± 0.2 from an O beside a vacancy. Beside a charged defect that was alone, with no free carriers, the shifts would be roughly 0.2 eV higher for each positive charge and lower for each negative one, which can be 100% of them, and that isn't added. The few drawn atoms leave the zero of the shifts with a hole unsure by about 0.04 eV, or 8% of a shift of 0.5 eV. In five defects' cells, a cutoff of 600 eV or four k-points moved r²SCAN's shifts by at most 0.01 eV, or 2% of their mean size. Between gases, such shifts were within about 5% of those of PySCF with all electrons, though each metal had only two or three gases. No larger cell was tried, and no second code has repeated a film.", "lab_check": "Against hydroxyls' measured O 1s shifts in eight crystalline hydroxides and oxyhydroxides, r²SCAN's were 14% (0.16 eV) off on average, mostly too small, which passes our bar of 25%. LAK's and HSE06's were 12% off. In amorphous InGaZnO₄, ZnGa₂O₄ and ZnAl₂O₄, seven separations of O 1s from a metal's line, less the same in that metal's own oxide, were 92% (0.23 eV) off in r²SCAN, which misses that bar, though the sources themselves scatter by 0.1 to 0.3 eV. The shifts of metal–metal bonds in GaSe and InSe had the right sign and were 33% too small, but are too few for a test. No shift at a vacancy or a hydride was checked.", "series": "XPS shifts: added H atoms in amorphous In–Ga–Zn oxide (In:Ga:Zn = 2:3:1)", "cell": {"name": "cell 6, site 103", "atoms_with_no_defect": "In24 Ga36 Zn12 O102", "side_Å": 13.13, "film's_density_g/cm³": 5.81}, "charge": "−1", "hydrogen_is": "a hydroxyl", "atoms_within_4_Å_of_the_defect_or_described_below,_by_their_numbers_in_this_cell,_xyz_in_Å": "H 174: 0.00 0.00 0.00; O 142: -0.40 -0.58 0.69; O 159: 0.50 1.38 -1.01; Zn 65: -1.66 0.59 1.69; Ga 24: -1.27 1.82 -1.42; O 85: 0.24 -1.84 -1.91; In 21: 0.97 -1.33 2.11; In 8: 1.94 -0.15 -1.98; O 106: -2.65 1.06 0.01; O 103: -1.74 0.11 -2.37; Ga 49: -1.55 -1.70 -1.98; O 149: 1.91 -2.71 0.83; O 96: 3.50 -0.40 -0.17; O 131: -0.79 0.49 3.41; In 4: -1.99 -2.73 1.18; O 81: -2.85 -2.12 -0.59; In 13: 1.89 3.00 -0.73; O 82: 2.29 0.07 2.84; O 146: -0.77 -2.35 2.77; Zn 64: 3.35 0.78 1.44; O 161: -1.47 3.46 -0.35; In 17: 0.99 -3.54 -1.05; Zn 66: -3.85 -0.46 -0.49; O 137: -3.11 -0.86 2.20", "about_this_form": ["In r²SCAN this form's highest filled level lies over the conduction edge or within 0.3 eV of it, so in a larger cell the band may take its electrons.", "Its H is bonded as at charge +1, and metals nearby trap the two further electrons. Except in Ga-rich films with no In, such forms nearly always lie over their site's form at +1 in HSE06, even with the Fermi level at the conduction edge."], "atoms": [{"line": "O 1s of atom 142", "is": "a hydroxyl's O", "neighbours_(and_how_many_O_each_metal_has)": "Zn at 1.99 Å (5 O), In at 2.12 Å (5 O); H at 0.984 Å", "from_the_defect_Å": 0.98, "in_the_perfect_film": "Zn at 1.97 Å (4 O), In at 2.13 Å (5 O), In at 2.26 Å (5 O), In at 2.36 Å (6 O)", "moved_from_there_Å": 0.43, "initial-state_shift_in_r²SCAN_eV": 0.2, "of_which_the_change_from_the_perfect_film_eV": 0.66, "shift_with_the_hole_eV": {"r²SCAN": 0.67, "LAK": 0.8, "HSE06": 0.62}}, {"line": "In 3d of atom 8", "is": "a metal with a share of the trapped electrons", "neighbours": "O at 2.31, 2.39, 2.41 and 2.45 Å; nearest metal Ga at 3.32 Å", "from_the_defect_Å": 2.78, "in_the_perfect_film": "O at 2.11, 2.11, 2.13, 2.19 and 2.26 Å; nearest metal Ga at 3.21 Å", "moved_from_there_Å": 1.24, "s_electrons_gained_in_r²SCAN": 0.33, "initial-state_shift_in_r²SCAN_eV": 0.07, "of_which_the_change_from_the_perfect_film_eV": -0.32, "shift_with_the_hole_eV": {"r²SCAN": -0.99, "LAK": -0.94, "HSE06": -1.17}}], "other_atoms_within_4_Å": {"columns": "the atom (and its neighbours), its distance from the defect in Å, its initial-state shift in r²SCAN, and the change in that from the perfect film, in eV", "rows": ["O 159 (In2Ga, was In2GaZn) 1.78 -0.28 -0.36", "Zn 65 (5 O, was 4 O) 2.44 0.00 0.01", "Ga 24 (5 O) 2.64 -0.03 -0.15", "O 85 (In2Ga) 2.66 -0.45 -0.87", "In 21 (5 O) 2.68 -0.28 0.02", "O 106 (Ga2Zn2) 2.85 0.30 -0.25", "O 103 (InGa2) 2.94 0.06 -0.21", "Ga 49 (4 O) 3.04 -0.01 -0.39", "O 149 (In2Ga, was In3Ga) 3.42 -0.44 -0.09", "O 96 (In2GaZn, was InGaZn) 3.53 -0.03 -0.02", "O 131 (InGaZn) 3.54 -0.30 -0.10", "In 4 (5 O, was 6 O) 3.58 0.37 0.41", "O 81 (In2GaZn) 3.61 0.58 0.02", "In 13 (6 O) 3.62 -0.38 -0.15", "O 82 (InZn2) 3.65 -0.47 0.11", "O 146 (In3Ga) 3.71 -0.20 0.23", "Zn 64 (4 O) 3.73 -0.56 -0.06", "O 161 (InGa2) 3.77 -0.43 0.15", "In 17 (6 O) 3.82 -0.22 -0.30", "Zn 66 (4 O) 3.90 -0.08 -0.22", "O 137 (In2GaZn, was In2Ga) 3.91 0.37 0.32"]}, "initial-state_shifts_in_r²SCAN_of_the_cell's_101_O_other_than_a_hydroxyl's": {"mean_change_from_the_perfect_film_of_the_12_within_4_Å_eV": -0.09, "greatest_eV": {"here": 0.9, "at_the_same_sites_in_the_perfect_film": 1.09}, "number_over_+0.8_eV": {"here": 1, "at_the_same_sites_in_the_perfect_film": 1}}, "rough_addition_to_the_shifts_beside_the_defect_if_it_were_alone,_with_no_background_or_free_carriers,_as_a_point_charge_in_the_film's_calculated_static_permittivity_eV": -0.2, "mean_seconds_for_one_hole_on_16_vCPUs,_with_the_last_two_starting_from_r²SCAN's_orbitals": {"the start in PBEsol": 262, "r²SCAN": 450, "LAK": 556, "HSE06": 3190}, "run_times": ["r²SCAN ground state, with core levels and field gradients, in VASP, 2 runs (174 to 175 atoms): 623 to 787 s each on 16 vCPUs (AMD EPYC, Intel Xeon).", "single points with a core hole in r²SCAN, then LAK, then HSE06, in VASP, 2 runs (175 atoms): 4,395 to 4,526 s each on 16 vCPUs (AMD EPYC, Intel Xeon).", "LAK ground state, with core levels and field gradients, in VASP (175 atoms): 848 s on 16 vCPUs (Intel Xeon).", "HSE06 ground state, with core levels and field gradients, in VASP (175 atoms): 3,341 s on 16 vCPUs (AMD EPYC)."]}